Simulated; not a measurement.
{"formula": "Ca2Au3Zn4Sn", "space_group": "P-4m2", "property": "plasma frequency and Fermi velocity", "method": {"name": "r²SCAN", "program": "The DFT code and BoltzTraP2 26.3.1", "known_error": "In our tests on 28 metals, its plasma frequencies missed the measured ones by 13% in the median and were mostly too high, most of all in the magnets Fe and FeSn, at 1.7 and 2.6 times the measured."}, "notes": ["BoltzTraP2 interpolated the bands from 654 irreducible k-points. The sums over the Fermi surface are at 300 K, without spin–orbit coupling. The plasma frequency is Drude's, unscreened. All electrons are taken to have one mean free path λ, which isn't calculated. Correlations that make electrons heavier are left out."], "values": {"plasma_frequency_eV": 5.33, "rms_fermi_velocity_1e5_m_per_s": 7.21, "resistivity_times_mean_free_path_1e-16_ohm_m2": 13.5, "lowest_plasma_frequency_eV": 2.91, "highest_plasma_frequency_eV": 6.2, "resistivity_times_mean_free_path_along_best_axis_1e-16_ohm_m2": 10.2, "resistivity_times_mean_free_path_along_worst_axis_1e-16_ohm_m2": 38.3}, "structure": {"cell": {"a": 4.269, "c": 11.227}, "sites": [["Ca", "2g", 0, 0.5, 0.2552], ["Au", "1a", 0, 0, 0], ["Au", "2g", 0, 0.5, 0.6323], ["Zn", "1c", 0.5, 0.5, 0.5], ["Zn", "1d", 0, 0, 0.5], ["Zn", "2g", 0, 0.5, 0.8546], ["Sn", "1b", 0.5, 0.5, 0]], "relaxed_in": "r²SCAN", "starting_structure": "a calculated one from the Alexandria database"}, "ground_state": {"method": "r²SCAN", "program": "dft", "energy_above_hull_meV_per_atom": 62, "magnetic_order": "none"}, "notes_on_the_results": {"notes": ["The plasma frequency is 6.20 eV in the ab plane and 2.91 along c, with a root mean square of 5.33. On their own k-mesh, these sums have 0.43 states per eV and atom at the Fermi level.", "The resistivity times λ is 10.2 × 10⁻¹⁶ Ω m² in the ab plane and 38.3 along c, with a harmonic mean of 13.5."]}, "run_times": {"this_property": ["r²SCAN single point with band energies (10 atoms, 256 k-points, bands at 50 k-points): 25 s on 4 vCPUs (AMD EPYC).", "r²SCAN single point with band energies, 6 runs (10 atoms, 256 k-points): from 14 s (bands at 105 k-points) to 41 s (bands at 320 k-points) on 16 vCPUs (AMD EPYC), summing to 2.9 min.", "BoltzTraP2, band interpolation and Boltzmann transport, 4 runs (10 atoms, 7 bands): from 9 s (50 irreducible k-points) to 15 s (654 irreducible k-points) on 4 vCPUs (AMD EPYC), summing to 44 s.", "Together these used 50 vCPU-minutes."]}}